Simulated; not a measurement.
{"material": "amorphous W₅₀N₃₉Si₁₁", "nominal_atomic_percent": {"N": 39.0, "Si": 11.0, "W": 50.0}, "how_its_cells_were_made": "The learned potential PET-MAD-S 1.6 cooled 6 melts of about 100 atoms (starting temperature 3400 to 4000 K) at 75 to 87 K/ps, with its pressure corrected to DFT's, to 45% of their starting temperature, and then to 300 K in a few ps. VASP, in r²SCAN at one k-point, without spin, then relaxed each glass's atoms and volume at 0 K. Springs keep nitrogen atoms from pairing while a cell is hot, so a real melt might lose that nitrogen as gas. So fast a quench leaves more disorder than a real glass has, and the composition may really crystallise or unmix. A quench can leave far fewer Si–N bonds than a sputtered film has.", "cell": "Number 1 of 6. One cell's values scatter about the glass's.", "atoms_in_the_cell": {"N": 38, "Si": 11, "W": 49}, "structure": {"method": "A learned potential's quench, relaxed in r²SCAN by VASP.", "cubic_cell_side_angstrom": 10.82, "positions_angstrom": {"N": [[4.36, 3.77, 5.19], [6.75, 6.43, 7.96], [9.81, 5.81, 3.72], [3.26, 9.77, 0.04], [8.62, 3.15, 10.33], [3.05, 10.39, 7.58], [10.5, 9.75, 7.74], [3.28, 4.49, 9.05], [3.78, 4.14, 0.76], [10.36, 4.79, 6.04], [3.6, 1.27, 4.5], [10.08, 7.96, 5.15], [5.96, 4.02, 2.6], [5.91, 2.4, 0.42], [7.59, 5.56, 5.33], [9.48, 2.28, 3.97], [6.43, 3.72, 8.94], [8.7, 4.66, 7.84], [4.31, 5.87, 7.05], [2.42, 2.19, 2.14], [3.65, 1.6, 9.73], [8.88, 0.37, 5.65], [0.75, 6.71, 7.15], [10.33, 9.27, 10.66], [10.52, 3.03, 1.55], [8.82, 1.14, 8.28], [9.93, 10.27, 3.22], [1.27, 10.79, 5.05], [8.12, 5.9, 10.35], [2.23, 2.53, 7.66], [6.15, 2.22, 4.37], [0.45, 1.71, 9.3], [5.11, 6.02, 4.2], [7.82, 1.26, 2.21], [8.84, 0.64, 10.78], [0.93, 2.89, 4.39], [5.38, 6.85, 10.55], [1.76, 9.47, 2.38]], "Si": [[8.28, 6.25, 1.43], [10.42, 1.59, 7.79], [6.75, 8.97, 5.33], [0.98, 5.98, 10.43], [1.82, 5.3, 3.12], [7.47, 5.12, 8.9], [6.07, 9.93, 9.28], [6.23, 2.79, 7.38], [5.21, 10.28, 2.51], [2.64, 8.05, 5.34], [8.63, 4.33, 6.15]], "W": [[7.35, 1.72, 9.71], [10.5, 3.99, 3.3], [6.16, 4.19, 4.51], [4.66, 0.91, 8.1], [9.69, 4.38, 0.2], [3.38, 6.02, 10.75], [4.85, 7.25, 8.66], [4.58, 9.32, 6.57], [5.9, 6.56, 6.07], [9.58, 8.92, 1.69], [2.41, 0.44, 1.51], [2.87, 3.05, 3.94], [8.42, 7.16, 4.4], [2.51, 6.03, 7.94], [7.89, 10.38, 3.56], [1.25, 3.6, 6.27], [9.77, 7.29, 10.19], [1.41, 3.55, 9.28], [10.77, 1.35, 5.36], [7.18, 7.94, 10.56], [1.66, 3.88, 1.14], [2.67, 1.03, 6.27], [0.53, 8.17, 8.36], [3.8, 3.66, 7.1], [4.2, 5.08, 2.49], [7.32, 10.39, 0.75], [0.56, 6.28, 5.05], [1.48, 8.64, 0.36], [4.64, 3.19, 9.99], [10.56, 5.24, 8.17], [0.12, 0.37, 10.64], [2.98, 10.19, 3.92], [4.79, 0.51, 0.21], [7.87, 2.12, 5.27], [7.16, 0.44, 7.27], [3.01, 9.02, 8.98], [7.31, 8.38, 7.73], [9.72, 1.1, 2.0], [7.01, 8.19, 2.48], [9.19, 9.35, 6.26], [6.12, 1.9, 2.33], [4.83, 7.98, 3.84], [8.9, 9.99, 9.12], [0.59, 9.02, 4.02], [10.8, 6.6, 2.06], [3.26, 5.59, 5.15], [5.44, 0.39, 4.89], [4.52, 8.36, 0.78], [2.57, 7.56, 2.6]]}}, "density": {"method": "The volume that VASP's r²SCAN gave after the learned potential's quench.", "known_error": "Against 31 measured amorphous metals it was 3% high on average, and its root-mean-square error in a change was 9%.", "g_per_cm3": 12.9}, "resistivity": {"method": "Calculated by the Kubo–Greenwood formula, in r²SCAN without spin, by our plane-wave PAW DFT code, at 500 eV on a shifted 3×3×3 mesh. The formula's delta function is broadened to a half-width of 0.1 eV at 1/e of its height. The conductivity is averaged over the axes. The structure is VASP's relaxed one, with no thermal motion, so the temperature enters only by the Fermi function. Spin–orbit coupling, localisation beyond the cell, and a real sample's impurities, voids and surfaces are left out.", "known_error": "It narrowly missed our bar on 93 measured amorphous metals with under 40% of Mn, Fe and Co. It was about 10% low on average, and the root-mean-square error of the logarithm was 26% (32% among films), against 53% for one constant. By a split made afterwards, the 71 that are based on transition metals give 21% against 28%, with 83% of clearly different pairs in the right order, where our bar is 85%. All ten that measure over 300 µΩ cm came out at 0.4 to 0.7 of that. Only one of the 93 held nitrogen, and none was a boride or phosphide of an early transition metal.", "cautions": ["Some of these results are doubtful; see the notes after them."], "at_300_k_microohm_cm": 451.0, "at_other_broadenings_microohm_cm": {"0.05 eV": 557.0, "0.2 eV": 372.0, "0.4 eV": 315.0}, "notes_on_the_results": {"cautions": ["In this cell, the program found no broadening at which the conductivity is level at 300 K.", "Halving or doubling the broadening changes it by over a fifth, so it isn't converged.", "The ten checked alloys that were calculated at over 200 µΩ cm came out at 0.5 to 1.4 of their measured values, and mostly too low."]}}, "density_of_states": {"method": "Our sums over the same levels, in r²SCAN without spin, by our plane-wave PAW DFT code, each broadened by exp(−x²/s²) with s = 0.15 eV, and counting both spins.", "known_error": "It wasn't checked against measurements. A measured Sommerfeld coefficient is larger than the bare one, by the electrons' coupling to vibrations and spins.", "at_the_fermi_level_per_ev_and_atom": 0.29}, "run_times": ["r²SCAN ground state and Kubo–Greenwood sums in our DFT code (98 atoms): 150 s on 16 vCPUs (AMD EPYC)."]}